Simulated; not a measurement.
{"formula": "Ca4Bi2Te", "space_group": "I-42d", "property": "Seebeck coefficient against doping and temperature", "of": {"carriers": "holes"}, "method": {"name": "Boltzmann equation at a constant relaxation time, on r²SCAN's bands with spin–orbit coupling and without rVV10", "program": "The DFT code and BoltzTraP2 26.3.1", "known_error": "In our tests on 18 doped crystals with gaps under 1 eV in r²SCAN, it missed 76 measured coefficients by 24 μV/K in the median, and nine in ten by under 100."}, "notes": ["BoltzTraP2 interpolated the bands from 138 k-points that symmetry leaves distinct, and misses further points near the edges by about 2 meV.", "Each mass is that of one parabolic band with as many holes and the same conductivity or Seebeck coefficient. Those are of the holes alone, and count the undoped crystal's own among them.", "The values without an axis are for grains of all orientations side by side.", "While one sign of carrier conducts, the coefficient depends on how the relaxation time changes with energy, and not on its length. The second set of values has scattering in proportion to the density of states, which in doped crystals missed measurements by more, nearly always falling short, and sometimes had the wrong sign.", "Doping only moves the Fermi level in the static crystal's bands, which is crude at 10²¹ per cm³. Phonon drag and polarons are left out, and whether the crystal can be so doped or so heated isn't calculated.", "The remaining notes are on the crystal's structure and ground state.", "Without spin–orbit coupling, the gap in r²SCAN+rVV10 of a compound of Pb, Bi or Po can be far wider than the real one, as it is in PbTe and Bi₂Te₃.", "With spin–orbit coupling a gap in r²SCAN+rVV10 is usually too narrow, so it needn't be nearer the real one than the gap without."], "caution": "Some of these results are doubtful; see the notes after them.", "values": {"net_doping_per_cm3": [1e+18, 1e+19, 1e+20, 1e+21], "seebeck_coefficient_microvolt_per_K": {"300 K": [322, 158, 67, null], "600 K": [455, 268, 123, null], "900 K": [494, 338, 169, 51]}, "seebeck_coefficient_with_scattering_by_density_of_states_microvolt_per_K": {"300 K": [241, 79, 25, null], "600 K": [353, 168, 50, null], "900 K": [415, 235, 80, -24]}, "seebeck_coefficient_by_axis_microvolt_per_K": {"a": {"300 K": [316, 150, 64, null], "600 K": [446, 260, 119, null], "900 K": [492, 331, 164, 49]}, "c": {"300 K": [348, 183, 75, null], "600 K": [484, 294, 134, null], "900 K": [502, 358, 180, 55]}}, "conductivity_over_relaxation_time_1e18_per_ohm_m_s": {"300 K": [0.099, 0.86, 6.5, null], "600 K": [0.077, 0.73, 6.1, null], "900 K": [0.073, 0.62, 5.4, 28]}, "conductivity_over_relaxation_time_by_axis_1e18_per_ohm_m_s": {"a": {"300 K": [0.12, 1.0, 6.9, null], "600 K": [0.087, 0.82, 6.4, null], "900 K": [0.079, 0.67, 5.7, 28]}, "c": {"300 K": [0.058, 0.56, 5.8, null], "600 K": [0.056, 0.56, 5.5, null], "900 K": [0.061, 0.52, 4.9, 28]}}, "undoped_seebeck_coefficient_microvolt_per_K": {"600 K": 583, "900 K": 408}, "undoped_seebeck_coefficient_with_scattering_by_density_of_states_microvolt_per_K": {"600 K": 770, "900 K": 503}, "undoped_seebeck_coefficient_by_axis_microvolt_per_K": {"a": {"600 K": 627, "900 K": 436}, "c": {"600 K": 461, "900 K": 342}}, "undoped_conductivity_over_relaxation_time_1e18_per_ohm_m_s": {"600 K": 0.00066, "900 K": 0.029}, "undoped_conductivity_over_relaxation_time_by_axis_1e18_per_ohm_m_s": {"a": {"600 K": 0.00072, "900 K": 0.03}, "c": {"600 K": 0.00052, "900 K": 0.025}}, "undoped_carriers_of_each_sign_per_cm3": {"600 K": 7300000000000000.0, "900 K": 3.9e+17}, "fermi_level_below_the_valence_band_top_eV": {"300 K": [-0.03, 0.05, 0.19, null], "600 K": [-0.13, 0.0, 0.17, null], "900 K": [-0.26, -0.08, 0.13, 0.48]}, "conductivity_mass_in_electron_masses": {"300 K": [0.29, 0.33, 0.43, null], "600 K": [0.37, 0.38, 0.46, null], "900 K": [0.44, 0.45, 0.52, 0.99]}, "seebeck_mass_in_electron_masses": {"300 K": [0.26, 0.3, 0.5, null], "600 K": [0.37, 0.39, 0.5, null], "900 K": [0.45, 0.46, 0.52, 0.57]}, "highest_power_factor_over_relaxation_time_1e10_W_per_m_K2_s": {"300 K": 3.0, "600 K": 9.3, "900 K": 16}, "doping_at_that_power_factor_per_cm3": {"300 K": 7e+19, "600 K": 1e+20, "900 K": 2e+20}, "seebeck_coefficient_at_that_power_factor_microvolt_per_K": {"300 K": 79, "600 K": 119, "900 K": 141}, "with_a_coefficient_of_at_least_100_microvolt_per_K": {"highest_power_factor_over_relaxation_time_1e10_W_per_m_K2_s": {"300 K": 2.8}, "doping_at_that_power_factor_per_cm3": {"300 K": 4e+19}, "seebeck_coefficient_at_that_power_factor_microvolt_per_K": {"300 K": 101}}, "gap_of_these_bands_eV": 1.0}, "structure": {"cell": {"a": 9.551, "c": 9.551}, "sites": [["Ca", "16e", 0.0746, 0.1758, 0.3061], ["Bi", "8d", 0.369, 0.25, 0.125], ["Te", "4a", 0, 0, 0]], "relaxed_in": "r²SCAN+rVV10", "starting_structure": "a guess, made by putting other elements into another crystal's structure, and relaxing or resizing it with learned potentials"}, "ground_state": {"method": "r²SCAN+rVV10", "program": "dft", "energy_above_hull_meV_per_atom": 0, "magnetic_order": "none"}, "notes_on_the_results": {"notes": ["The undoped crystal's own electrons and holes change the coefficient by 10 μV/K or more up to 10¹⁸ per cm³ at 900 K, and the second set's often at heavier doping and lower temperature too. Those values hang on the gap, and on giving electrons and holes the same relaxation time. r²SCAN usually makes a gap too narrow. HSE06 gives these bands a gap of 1.19 eV.", "The bands have a gap of 1.00 eV, against a gap of 1.47 eV without spin–orbit coupling.", "Within 0.3 eV of their top, the valence bands have maxima at Γ (one valley) and at Γ (one valley, 0.11 eV lower).", "The undoped values hang on the gap, and the coefficient above all on the assumption that electrons and holes have the same relaxation time. At 600 K they hold only for a perfect crystal, since a real one's defects can outnumber so few carriers. At 600 K the coefficient can be tens of μV/K off, since the sums count no state over 18 kT from the Fermi level. At 300 K the gap is too wide for the sums to give them.", "A null Seebeck coefficient at one doping is where the Fermi level would lie over 0.5 eV beyond the gap, which wasn't calculated.", "The highest power factor is sought among the dopings of 10¹⁷ to 10²¹ per cm³ that give the coefficient the carriers' own sign, and leave the Fermi level within 0.5 eV of the gap. At 300 K its coefficient is under 100 μV/K in size, so the carriers' own conduction of heat would leave a poor thermoelectric."]}, "run_times": {"this_property": ["r²SCAN single point, 2 runs (14 atoms): 11 s (3×3×3 k-mesh) and 22 s (5×5×5 k-mesh) on 4 vCPUs (AMD EPYC).", "r²SCAN single point with band energies (14 atoms, 3×3×3 k-mesh, bands at 42 k-points): 19 s on 16 vCPUs (AMD EPYC).", "r²SCAN single point with band energies (14 atoms, 3×3×3 k-mesh, bands at 16 k-points): 32 s on 4 vCPUs (AMD EPYC).", "r²SCAN+SOC single point with band energies, 4 runs (14 atoms, 3×3×3 k-mesh): from 13 s (bands at 4 k-points) to 2.3 min (bands at 44 k-points) on 16 vCPUs, summing to 5.2 min.", "BoltzTraP2, band interpolation and Boltzmann transport (14 atoms, 28 bands, 138 irreducible k-points): 12 s on 4 vCPUs (Intel Xeon).", "BoltzTraP2, band interpolation and search for valleys (14 atoms, 28 bands, 138 irreducible k-points): 8 s on 4 vCPUs (Intel Xeon).", "Together these used 94 vCPU-minutes."]}}